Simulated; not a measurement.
{"formula": "Ba2AgGa7", "space_group": "P-4m2", "property": "optical response and colour of a metal", "method": {"name": "r²SCAN", "program": "dft", "known_error": "In our tests on 21 metals, its reflectance near 633 nm missed the measured one by 4 percentage points in the median, but by 19 to 28 in copper, TiN and AuAl₂, and in an earlier test by 38 in VN."}, "notes": ["The spectrum is that of independent particles, without local fields or spin–orbit coupling. The free electrons' damping isn't calculated, but taken as 0.1 eV. The transitions between bands are smeared by 0.1 eV, and their lifetimes, which would smooth peaks and dips, are left out.", "A reflectance is a flat surface's at normal incidence, and the colour is that of its mirror reflection in daylight. They and ε are means over polarisations. The film is free-standing and has that mean ε, and the sunlight is AM1.5G. The sphere is far smaller than the wavelength, and a value for a range is a mean over photon energy.", "The lowest plasmon is taken as the first energy at which ε₁ rises through zero with an ε₂ under 2, or under 5 if that zero is sharp. The strongest peak of energy loss can lie far higher. Over 8 eV ε₁ often grazes zero, so the plasmon can be many eV wide, and another zero could have counted. Its energy hasn't been tested against measurement."], "values": {"unscreened_plasma_energy_of_free_electrons_eV": 4.16, "least_unscreened_plasma_energy_over_polarisations_eV": 2.89, "polarisation_of_plasmon_and_onset": "across c", "lowest_plasmon_eV": 11.74, "interband_onset_eV": null, "reflectance_percent": {"450 nm": 57, "550 nm": 58, "633 nm": 58, "650 nm": 57}, "permittivity_at_633_nm": {"ε1": -0.55, "ε2": 26}, "interband_ε2": {"0.5 eV": 63, "0.75 eV": 42, "1 eV": 27, "1.25 eV": 22, "1.5 eV": 22, "2 eV": 26, "3 eV": 17, "5 eV": 5.7}, "plasmonic_quality_−ε1/ε2_at_633_nm": 0.02, "colour_CIELAB": {"L*": 81, "a*": 1, "b*": 1, "C*": 1}, "sunlight_absorbed_by_an_opaque_piece_percent": 39, "daylight_through_a_10_nm_film_percent": 20, "width_of_hyperbolic_range_eV": 0.0, "absorption_of_a_small_sphere_in_water_um2_per_um3": {"400 to 700 nm": 13, "700 to 1350 nm": 5.6}, "mean_interband_ε2_from_800_to_2500_nm": 32}, "structure": {"cell": {"a": 4.55, "c": 10.907}, "sites": [["Ba", "2g", 0, 0.5, 0.2541], ["Ag", "1a", 0, 0, 0], ["Ga", "1b", 0.5, 0.5, 0], ["Ga", "1c", 0.5, 0.5, 0.5], ["Ga", "1d", 0, 0, 0.5], ["Ga", "2g", 0, 0.5, 0.6284], ["Ga", "2g", 0, 0.5, 0.8713]], "relaxed_in": "r²SCAN", "starting_structure": "a calculated one from the Materials Project"}, "ground_state": {"method": "r²SCAN", "program": "dft", "energy_above_hull_meV_per_atom": 7, "magnetic_order": "none"}, "notes_on_the_results": {"notes": ["The free electrons' plasma energy is 4.16 eV (4.7 across c and 2.9 along c). The plasmon is given for light polarised across c, where the crystal conducts best. That polarisation's ε₁ first rises through zero at 1.37 eV, but with an ε₂ of 21 that is too damped to count as a plasmon. The lowest zero that is sharp, or has little loss, is the plasmon at 11.74 eV.", "Up to 8 eV, the mean ε₂ of the transitions between bands has a local peak of 27 at 1.8 eV. For light polarised across c, the ε₂ of the transitions between bands is already over 1 at 0.3 eV, the lowest energy that is looked at, so no onset is given. A clear window, in which it stays under 1 just above the plasmon, is looked for only where the plasmon lies under 5 eV.", "At 633 nm, by axis, ε is −0.95 + 28i across c and 0.23 + 21i along c. Depending on the polarisation, it reflects 59% across c and 54% along c, a contrast of 5 points.", "The absorption of a small sphere of it in water has no strong, clear peak between 0.5 and 5 eV, but rises to 95 μm² per μm³ by 5 eV. The sphere's plasmon needs ε₁ near −3.5 and a small ε₂.", "From 1.78 eV to 2.01 eV, ε₁ is negative for one polarisation and positive for another. But to count as hyperbolic it has to be larger in size than ε₂ in both, and no such range is 0.05 eV wide. Within that stretch it comes nearest at 1.79 eV, where ε is −0.58 + 29i across c and 0.41 + 22i along c."]}, "run_times": {"this_property": ["r²SCAN single point with independent-particle optics (10 atoms, 256 k-points, 128-point k-mesh for the optics, 140 bands, k·p interpolation between the k-points): 90 s on 4 vCPUs (AMD EPYC)."]}}